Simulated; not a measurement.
{"formula": "CaCrSi4O10", "space_group": "P4/ncc", "property": "surface energy and band edges", "of": {"face": "(1 0 3)", "termination": "Cr (out of CrSi), with Si (out of CrSi) at 0.13 Å and 2 Si at 0.29 Å beneath it as cut"}, "method": {"name": "r²SCAN+U (U = 1 eV on Cr) on a slab", "program": "dft"}, "notes": ["The cut isn't flat, but goes round some atoms.", "The cut breaks 6.0 Si–O (1.59 to 1.63 Å), 5.0 Ca–O (2.35 to 2.69 Å) and 2.0 Cr–O (2.00 Å) bonds per nm², for the two new faces together.", "In the slab, the orbitals that have a U started from the crystal's own filling. The free atoms were slightly shaken. The outer ions' other fillings weren't searched, and one may lie lower.", "The slab is bare and stoichiometric. A learned potential (PET-OMat) chose its cut and starting positions, from which r²SCAN+U relaxed it, with its middle held.", "The remaining notes are on the crystal's structure and ground state.", "In our tests on oxides, the gap in r²SCAN with a U missed measured ones by 0.5 eV on average, and was about as often too wide as too narrow.", "r²SCAN+U can choose the wrong magnetic order, or give one to a crystal that really has none."], "caution": "Some of these results are doubtful; see the notes after them.", "values": {"surface_energy_J_per_m2": null, "ionisation_energy_eV": null, "electron_affinity_eV": null}, "structure": {"origin_choice": 2, "cell": {"a": 7.389, "c": 15.155}, "sites": [["Ca", "4b", 0.75, 0.25, 0], ["Cr", "4c", 0.25, 0.25, 0.0795], ["Si", "16g", 0.0022, 0.0781, 0.3526], ["O", "8f", 0.5428, 0.4572, 0.25], ["O", "16g", 0.0004, 0.1457, 0.0815], ["O", "16g", 0.0004, 0.2043, 0.8729]], "relaxed_in": "r²SCAN+U (U = 1 eV on Cr)", "starting_structure": "a measured one from the Crystallography Open Database", "slab": {"atoms": 192, "thickness_A": 12.5, "surface_cell": {"a": 7.39, "b": 26.85, "gamma": 90.0}}}, "ground_state": {"method": "r²SCAN+U", "program": "dft", "energy_above_hull_meV_per_atom": 24, "magnetic_order": "antiferromagnetic", "kind_of_order_is_decided_in_this_method": false}, "notes_on_the_results": {"notes": ["Those differ slightly, which adds to the error of any difference between the runs, and can by itself fail a check.", "The slab, or the cell that it's set against, may not have kept the crystal's state of spins and orbitals, since the slab has under a quarter of that cell's gap. So its figures are unreliable, and none is given as a value.", "The remaining notes are on the crystal's structure and ground state.", "The lowest calculated mixture of competing phases rests on the fitted energy of Cr, with which that metal's compounds are usually off by 0.1 eV for each of its atoms, and seldom by over 0.3. Alloys and other metal-rich compounds of Cr are left out in r²SCAN+U, and one of them might lower the mixture.", "The magnetic order is undecided, since the lowest states are too close to rank with confidence.", "The gap depends on the order: in r²SCAN+U and on the same k-points, another state, with a net moment of 2.0 μB per formula unit, has a gap that is 0.14 eV narrower."], "on_the_method": {"known_error": "None applies, since it gives no value."}}, "run_times": {"this_property": ["The learned potential PET-OMat, first guess at the structure, which DFT may not use (64 atoms): 10 s on 4 vCPUs (AMD EPYC).", "The learned potential PET-OMat, screening and relaxations of candidate slabs, 6 runs: from 8 s (at most 96 atoms) to 45 min (at most 200 atoms, 9 faces) on 16 vCPUs, summing to 80 min.", "r²SCAN+U relaxation in a fixed cell, 7 runs (spin-polarised): from 90 s (64 atoms, 18 k-points, 6 steps) to 15 min (192 atoms, 3 k-points, cell with vacuum, 10 steps) on 16 vCPUs (AMD EPYC), summing to 37 min.", "r²SCAN+U single point, 10 runs (spin-polarised): from 23 s (64 atoms, 4 k-points, cell with vacuum) to 10 min (192 atoms, 8 k-points, cell with vacuum) on 16 vCPUs (AMD EPYC), summing to 23 min.", "r²SCAN+U single point with band energies, 2 runs (spin-polarised): 20 s (64 atoms, 8 k-points, bands at 1 k-point) and 5.6 min (128 atoms, 9 k-points, bands at 20 k-points, cell with vacuum) on 16 vCPUs (AMD EPYC).", "HSE06 single point (64 atoms, 8 k-points, spin-polarised): 57 s on 32 vCPUs (AMD EPYC).", "HSE06 single point (64 atoms, 4 k-points, spin-polarised, cell with vacuum): 41 min on 16 vCPUs (AMD EPYC).", "Together these used 51 vCPU-hours.", "These runs were for 3 cuts of its faces together."]}}